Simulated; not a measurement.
{"formula": "LaCu0.75Rh0.25Ge2", "space_group": "Cmcm", "property": "random alloy", "of": {"alloy": "LaCu1-xRhxGe2", "x": 0.25}, "method": {"name": "r²SCAN on a special quasirandom cell of 64 atoms, at 0 K and without the entropy of mixing", "program": "The DFT code, and icet 4.0 for the arrangement", "known_error": "We have no test on such alloys, and in our tests on eight alloys of two metals, the mixing energy missed the measured or fitted one by 17 meV per atom on average, and by 48 in Cu–Au."}, "notes": ["Neither end member was found to have moments, and the cell was calculated without spin.", "The cell holds only 4 Rh atoms, so it is a rough stand-in for a random alloy.", "The distances are means over each shared site's 5 nearest atoms.", "The formation energy is relative to double hcp La, fcc Cu, fcc Rh and diamond Ge."], "values": {"mixing_energy_meV_per_atom": -3.9, "interaction_parameter_eV_per_shared_site": -0.084, "formation_energy_eV_per_atom": -0.746, "density_g_per_cm3": 7.33, "volume_Å3_per_atom": 20.24, "volume_above_vegards_law_percent": -0.1, "mean_nearest_neighbour_distances_Å": {"Cu–Ge": 2.47, "Rh–Ge": 2.47}}, "structure": {"cell": {"a": 4.387, "b": 17.212, "c": 4.288}, "sites": [["La", "4c", 0, 0.1069, 0.25], [{"Cu": 0.75, "Rh": 0.25}, "4c", 0, 0.3207, 0.25], ["Ge", "4c", 0, 0.4603, 0.25], ["Ge", "4c", 0, 0.7507, 0.25]], "relaxed_in": "r²SCAN", "starting_structure": "one between the relaxed LaCuGe2 and LaRhGe2, both begun in the structure of LaCuGe2, which is a calculated one from the Materials Project"}, "ground_state": {"method": "r²SCAN", "program": "dft", "energy_above_hull_meV_per_atom": 1}, "notes_on_the_results": {"notes": ["Among measured and predicted phases the hull is of La2CuGe3 (Fmmm), LaCu2Ge2 (I4/mmm) and LaRhGe3 (I4mm), and lies 5 meV per atom below the end members in this structure, from which the mixing energy is taken.", "The mixing energy takes the end members on the cell's own k-points, and would be −4.0 meV per atom with them on their usual meshes. In our tests on small cells of metals, the k-points left errors of up to 4 meV per atom in the mixing energy.", "The structure is the supercell's average, in LaCuGe2's symmetry, and the atoms lie up to 0.10 Å from its sites. A learned potential took the relaxation's first steps, and DFT finished it."]}, "run_times": {"this_property": ["r²SCAN single point, 5 runs (8 atoms): from 13 s (64 k-points, spin-polarised) to 39 s (512 k-points) on 4 vCPUs (AMD EPYC), summing to 1.8 min.", "r²SCAN relaxation, 2 runs (8 atoms, 5 steps): 10 s (280 k-points) and 15 s (512 k-points) on 16 vCPUs (AMD EPYC).", "r²SCAN single point with band energies, 2 runs (8 atoms, 270 k-points): 10 s (bands at 238 k-points) and 23 s (bands at 738 k-points) on 16 vCPUs (AMD EPYC).", "r²SCAN single point with band energies, 2 runs (8 atoms, 270 k-points): 16 s (bands at 37 k-points) and 20 s (bands at 58 k-points) on 4 vCPUs (AMD EPYC).", "The learned potential PET-MAD, first guess at the structure, which DFT may not use (8 atoms): 12 s on 4 vCPUs (AMD EPYC).", "r²SCAN single point, 11 runs (8 atoms): from 9 s (196 k-points, light settings) to 37 s (640 k-points) on 4 vCPUs (AMD EPYC), summing to 3.2 min.", "r²SCAN single point, 5 runs: from 11 s (16 atoms, 98 k-points, spin-polarised, light settings) to 4.6 min (64 atoms, 80 k-points) on 16 vCPUs (AMD EPYC), summing to 5.5 min.", "r²SCAN relaxation, 3 runs: from 7 s (8 atoms, 280 k-points, 5 steps) to 5.0 min (64 atoms, 36 k-points, 6 steps) on 16 vCPUs (AMD EPYC), summing to 5.4 min.", "r²SCAN single point with band energies (8 atoms, 270 k-points, bands at 238 k-points): 10 s on 16 vCPUs (AMD EPYC).", "The learned potential PET-MAD, relaxations of the shaken end members, with the choice of their supercell (64 atoms): 32 s on 4 vCPUs (AMD EPYC).", "icet and the learned potential PET-MAD, search for a special quasirandom structure, and its relaxation to start DFT from (64 atoms): 41 s on 4 vCPUs (AMD EPYC).", "Together these used 3.7 vCPU-hours.", "Its runs, timed or not, include those on its pure end members."]}}